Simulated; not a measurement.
{"formula": "CaBi2O4", "space_group": "Imma", "property": "relaxed structure and formation energy", "method": {"name": "r²SCAN", "program": "dft", "known_error": "On oxides and halides in our tests, it missed measured formation enthalpies by 0.07 eV per atom and volumes by 1% on average. Its competing phases and elements may have used any of our builds. Put on one zero, their energies agreed within 0.13 meV per atom in nine of ten, but about one magnetic run in fifty ended in another state."}, "notes": ["A learned potential took the relaxation's first steps, and DFT finished it. No distortion of lower symmetry was looked for, except any that an order of spins or orbitals brings, so the crystal may be unstable against one.", "The values with spin–orbit coupling rest on a further run, with no atom moved. All the others leave it out. In our tests on four compounds of Pb, formation energies lay 0.12 eV per atom below measured enthalpies on average without the coupling, and 0.03 below with it.", "The hull is built from a list of measured and predicted phases of these elements, in the same method. Most of those were relaxed by a learned potential and then loosely by DFT, which in a few left the potential's cell as it was.", "Without spin–orbit coupling, which lowers free atoms of Tl, Pb, Bi and Po, the cohesive energy is too high.", "A label such as Bi1 counts that element's sites, in the structure's order.", "The formation energy is relative to fcc Ca, rhombohedral Bi and O₂ molecules.", "The relaxed crystal is itself among the listed phases, one from the Materials Project.", "The gap in r²SCAN is typically 20 to 30% too narrow, by our tests.", "With spin–orbit coupling a gap in r²SCAN is usually too narrow, so it needn't be nearer the real one than the gap without."], "caution": "Some of these results are doubtful; see the notes after them.", "structure": {"cell": {"a": 6.867, "b": 7.062, "c": 9.791}, "sites": [["Ca", "4a", 0, 0, 0], ["Bi", "4c", 0.25, 0.25, 0.25], ["Bi", "4e", 0, 0.25, 0.6255], ["O", "8h", 0, 0.0168, 0.241], ["O", "8i", 0.2365, 0.25, 0.0076]], "relaxed_in": "r²SCAN", "before_relaxation": {"source": "a calculated one from the Alexandria database", "space_group": "Imma", "cell": {"a": 6.943, "b": 7.106, "c": 9.892}, "sites": [["Ca", "4a", 0, 0, 0], ["Bi", "4c", 0.25, 0.25, 0.25], ["Bi", "4e", 0, 0.25, 0.6242], ["O", "8h", 0, 0.0162, 0.2412], ["O", "8i", 0.2356, 0.25, 0.0084]]}}, "values": {"formation_energy_eV_per_atom": -1.756, "energy_above_hull_meV_per_atom": 119, "cohesive_energy_eV_per_atom": 4.33, "band_gap_eV": 1.95, "gap_is_direct": false, "least_direct_gap_eV": 2.09, "density_g_per_cm3": 7.3, "volume_Å3_per_atom": 16.96, "magnetic_order": "none", "formation_energy_with_spin_orbit_eV_per_atom": -1.625, "band_gap_with_spin_orbit_eV": 1.49, "least_direct_gap_with_spin_orbit_eV": 1.71, "dimensions_of_bonding": 3, "is_polar": false, "nearest_neighbours_Å": {"Bi–O": 2.23, "Ca–O": 2.36}, "neighbours": {"Ca": "6 O (2 at 2.36 and 4 at 2.40 Å) [CaO₆ octahedron, angles 85 to 95°]", "Bi1": "6 O (2 at 2.37 and 4 at 2.38 Å) [BiO₆ octahedron, angles 86 to 94°]", "Bi2": "4 O (2 at 2.23 and 2 at 2.29 Å) [BiO₄ tetrahedron]", "O1": "3 Bi (1 at 2.29 and 2 at 2.38 Å) and 1 Ca at 2.36 Å", "O2": "2 Bi at 2.23 and 2.37 Å and 2 Ca at 2.40 Å"}, "shortest_distances_of_other_pairs_Å": {"Bi–Bi": 3.43, "Ca–Bi": 3.47, "Ca–Ca": 3.53}, "lowest_mixture_of_other_formulas": [{"formula": "Ca4Bi6O13", "space_group": "Amm2", "share_of_atoms": 0.821, "formation_energy_eV_per_atom": -1.988, "structure_is_from": "the Materials Project"}, {"formula": "Bi2O3", "space_group": "P2_1/c", "share_of_atoms": 0.179, "formation_energy_eV_per_atom": -1.284, "structure_is_from": "the Materials Project"}], "energy_above_that_mixture_meV_per_atom": 106}, "notes_on_the_results": {"notes": ["Through its 6 O, Ca shares edges with 2 Ca and 4 Bi, and corners with 6 Bi. Through its 6 O, Bi1 shares edges with 4 Ca and 2 Bi, and corners with 6 Bi (Bi–O–Bi 123 to 124°). Through its 4 O, Bi2 shares corners with 6 Ca and 6 Bi (Bi–O–Bi 123 to 124°).", "The crystal lies 119 meV per atom above another structure of this formula, one from the Materials Project in space group C2/c. That structure has a formation energy of −1.875 eV per atom and 17.6 Å³ per atom, and is listed with 56 atoms in its primitive cell. On its own mesh of k-points, that structure's gap is 3.0 eV in r²SCAN. The Materials Project or the COD lists a sample in that space group.", "No moments survive from a start with parallel spins.", "The band gap is indirect, from a point near k = (0.48, 0, 0.03) to a point near k = (0.25, 0, 1). At their nearest, the two edges' k-points lie 0.25 Å⁻¹ apart. The least direct gap lies at a point near k = (0.66, 0, 0). Here k is in the reciprocal axes of the conventional cell."]}, "run_times": {"relaxation_and_ground_state": ["The learned potential PET-MAD, first guess at the structure, which DFT may not use (14 atoms): 9 s on 4 vCPUs (AMD EPYC).", "r²SCAN single point, 3 runs (14 atoms): from 9 s (3×3×3 k-mesh) to 35 s (192 k-points) on 4 vCPUs, summing to 76 s.", "r²SCAN relaxation (14 atoms, 48 k-points, 6 steps): 15 s on 4 vCPUs (AMD EPYC).", "r²SCAN single point with band energies, 3 runs (14 atoms, 48 k-points): from 14 s (bands at 15 k-points) to 42 s (bands at 53 k-points) on 4 vCPUs, summing to 75 s.", "r²SCAN+SOC single point with band energies, 2 runs (14 atoms, 3×3×3 k-mesh): 9 s (with a search for the band edges over many further k-points) and 14 s (bands at 12 k-points) on 16 vCPUs (AMD EPYC).", "Together these used 18 vCPU-minutes."]}}